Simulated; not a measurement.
{"formula": "Pb3Ho2Sn3S12", "space_group": "Pmc2_1", "property": "electric field gradients and quadrupole couplings", "method": {"name": "r²SCAN", "program": "our DFT code", "known_error": "In our tests on 74 crystals, 83 quadrupole couplings of various elements lay typically 10% from the measured ones, and within 25% four times in five, though small ones can be far off."}, "notes": ["The gradients are for atoms at rest. Vzz is the tensor's principal value of largest size. A coupling is the size of eQVzz/h, for the isotope's tabulated quadrupole moment Q (Stone, IAEA, INDC(NDS)-0833, 2021). A site's number counts its element's sites in the structure's order.", "Spin–orbit coupling is left out, which can move the gradients at and beside Pb and Sn. In our tests it moved some heavy elements' by next to nothing, and Bi's in Bi₂Se₃ by over half.", "We haven't compared a gradient at Pb1, Pb2 and Pb3 with measurement, so the known error doesn't cover it.", "Any hyperfine field from the 4f moments of Ho is left out.", "The remaining notes are on the crystal's structure and ground state.", "Ho is calculated as trivalent, with its 4f electrons held in the core, so their moment and levels are left out. Its PAW file is pslibrary's, regenerated with an added f projector that was set by agreement with VASP.", "The ground state's values with spin–orbit coupling are our DFT code's without it, plus the changes that VASP finds in r²SCAN, since our DFT code can't add it with our PAW files that hold 4f electrons in the core."], "caution": "Some of these results are doubtful; see the notes after them.", "structure": {"cell": {"a": 3.909, "b": 20.335, "c": 11.601}, "sites": [["Pb", "2a", 0, 0.0839, 0], ["Pb", "2a", 0, 0.2621, 0.1929], ["Pb", "2a", 0, 0.378, 0.5593], ["Ho", "2a", 0, 0.1069, 0.6182], ["Ho", "2a", 0, 0.4117, 0.933], ["Sn", "2b", 0.5, 0.0899, 0.3117], ["Sn", "2b", 0.5, 0.2495, 0.792], ["Sn", "2b", 0.5, 0.4294, 0.2814], ["S", "2a", 0, 0.0184, 0.2286], ["S", "2a", 0, 0.1597, 0.393], ["S", "2a", 0, 0.2434, 0.6406], ["S", "2a", 0, 0.2612, 0.936], ["S", "2a", 0, 0.4961, 0.2277], ["S", "2b", 0.5, 0.033, 0.5057], ["S", "2b", 0.5, 0.1252, 0.783], ["S", "2b", 0.5, 0.1585, 0.1302], ["S", "2b", 0.5, 0.3255, 0.3868], ["S", "2b", 0.5, 0.3634, 0.0938], ["S", "2b", 0.5, 0.3726, 0.7713], ["S", "2b", 0.5, 0.4915, 0.4709]], "relaxed_in": "r²SCAN", "starting_structure": "a calculated one from the Materials Project"}, "values": {"sites": {"Pb1": {"Vzz_1e21_V_per_m2": 9.17, "asymmetry": 0.57}, "Pb2": {"Vzz_1e21_V_per_m2": -0.8, "asymmetry": 0.02}, "Pb3": {"Vzz_1e21_V_per_m2": -3.58, "asymmetry": 0.1}, "Ho1": {"Vzz_1e21_V_per_m2": null}, "Ho2": {"Vzz_1e21_V_per_m2": null}, "Sn1": {"Vzz_1e21_V_per_m2": -5.09, "asymmetry": 0.88}, "Sn2": {"Vzz_1e21_V_per_m2": -6.05, "asymmetry": 0.76}, "Sn3": {"Vzz_1e21_V_per_m2": 6.38, "asymmetry": 0.21}, "S1": {"Vzz_1e21_V_per_m2": 7.76, "asymmetry": 0.84, "Vzz_axis": "along a", "isotope": "33S", "quadrupole_coupling_size_MHz": 13.0, "highest_NQR_line_MHz": 7.23}, "S2": {"Vzz_1e21_V_per_m2": 7.24, "asymmetry": 0.83, "Vzz_axis": "along a", "isotope": "33S", "quadrupole_coupling_size_MHz": 12.2, "highest_NQR_line_MHz": 6.74}, "S3": {"Vzz_1e21_V_per_m2": 5.31, "asymmetry": 0.49, "Vzz_axis": "along a", "isotope": "33S", "quadrupole_coupling_size_MHz": 8.91, "highest_NQR_line_MHz": 4.63}, "S4": {"Vzz_1e21_V_per_m2": -8.92, "asymmetry": 0.84, "Vzz_axis": "at 85° to its shortest bond (to Sn)", "isotope": "33S", "quadrupole_coupling_size_MHz": 15.0, "highest_NQR_line_MHz": 8.31}, "S5": {"Vzz_1e21_V_per_m2": -13.5, "asymmetry": 0.26, "Vzz_axis": "at 85° to its shortest bond (to Sn)", "isotope": "33S", "quadrupole_coupling_size_MHz": 22.6, "highest_NQR_line_MHz": 11.4}, "S6": {"Vzz_1e21_V_per_m2": 6.23, "asymmetry": 0.52, "Vzz_axis": "towards a neighbouring Sn", "isotope": "33S", "quadrupole_coupling_size_MHz": 10.4, "highest_NQR_line_MHz": 5.46}, "S7": {"Vzz_1e21_V_per_m2": 7.37, "asymmetry": 0.47, "Vzz_axis": "towards a neighbouring Sn", "isotope": "33S", "quadrupole_coupling_size_MHz": 12.4, "highest_NQR_line_MHz": 6.41}, "S8": {"Vzz_1e21_V_per_m2": 4.58, "asymmetry": 0.79, "Vzz_axis": "towards a neighbouring Sn", "isotope": "33S", "quadrupole_coupling_size_MHz": 7.69, "highest_NQR_line_MHz": 4.23}, "S9": {"Vzz_1e21_V_per_m2": 9.41, "asymmetry": 0.05, "Vzz_axis": "towards a neighbouring Sn", "isotope": "33S", "quadrupole_coupling_size_MHz": 15.8, "highest_NQR_line_MHz": 7.9}, "S10": {"Vzz_1e21_V_per_m2": 6.48, "asymmetry": 0.02, "Vzz_axis": "towards a neighbouring Sn", "isotope": "33S", "quadrupole_coupling_size_MHz": 10.9, "highest_NQR_line_MHz": 5.43}, "S11": {"Vzz_1e21_V_per_m2": 6.58, "asymmetry": 0.42, "Vzz_axis": "along b (towards a neighbouring Sn)", "isotope": "33S", "quadrupole_coupling_size_MHz": 11.0, "highest_NQR_line_MHz": 5.68}, "S12": {"Vzz_1e21_V_per_m2": 5.58, "asymmetry": 0.19, "Vzz_axis": "towards a neighbouring Sn", "isotope": "33S", "quadrupole_coupling_size_MHz": 9.36, "highest_NQR_line_MHz": 4.71}}}, "ground_state": {"method": "r²SCAN", "program": "our DFT code", "energy_above_hull_meV_per_atom": 8, "magnetic_order_without_4f_moments": "none"}, "notes_on_the_results": {"notes": ["In 10²¹ V/m², Vzz comes out as −8.18 (asymmetry 0.57) at Ho1 and −7.76 (asymmetry 0.64) at Ho2. That isn't given as a value, since the 4f electrons are frozen as a round shell, which leaves out their own gradient.", "By Löwdin's projections, S4's p orbital along the axis of Vzz holds 1.73 electrons, and the two across it 1.47 each on average; S5's p orbital along the axis of Vzz holds 1.77 electrons, and the two across it 1.42 each on average; S9's p orbital along the axis of Vzz holds 1.38 electrons, and the two across it 1.63 each on average. These counts move charge from anions to cations, so they compare only between sites with like neighbours, and to about 0.03 electron. In our tests such counts followed large changes of a gradient, but not always those of about 10%.", "Where the asymmetry is near 1, Vzz's sign and axis say little.", "The remaining notes are on the crystal's structure and ground state.", "Spin–orbit coupling narrows the gap in r²SCAN little, if at all. In our tests on such compounds of Pb, Bi or Po, that gap was typically 20 to 30% narrower than HSE06's, which may itself be too wide."]}, "run_times": {"this_property": ["Our DFT code, r²SCAN single point with electric field gradients (40 atoms, 40 k-points): 37 s on 16 vCPUs (AMD EPYC).", "Our DFT code, r²SCAN single point (40 atoms, 40 k-points): 78 s on 16 vCPUs (AMD EPYC).", "Together these used 31 vCPU-minutes."]}}